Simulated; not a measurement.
{"formula": "CuInO(PO4)", "space_group": "Pnma", "property": "effective masses", "method": {"name": "r²SCAN without spin–orbit coupling or phonons, as the bare bands' conductivity masses, averaged over each edge's carriers at 300 K", "program": "The DFT code and BoltzTraP2 26.3.1", "known_error": "We have no test on magnets or on bands as narrow as its electrons' and holes', whose masses depend strongly on the functional, and whose real carriers often hop as small polarons."}, "notes": ["A carrier's mass is the harmonic mean over directions.", "The distance to the next band is the least at one k-point, among the states within 0.1 eV of the edge.", "The masses are averaged over magnetic domains.", "Spin–orbit coupling on its heavy atoms can change the masses markedly.", "The moments are held in their order, which a real crystal may have lost at 300 K. Another order, even of nearly the same energy, can halve or double a heavy mass.", "The remaining notes are on the crystal's structure and ground state.", "r²SCAN can choose the wrong magnetic order, or give one to a crystal that really has none."], "caution": "Some of these results are doubtful; see the notes after them.", "values": {"electron_mass_mₑ": 7.3, "electron_masses_by_direction_mₑ": {"along b": 3.4, "along a": 16, "along c": 17}, "electron_density_of_states_mass_mₑ": 9.0, "effective_density_of_conduction_states_at_300_K_per_cm3": 6.8e+20, "distance_to_the_next_conduction_band_of_its_spin_eV": 0.0, "hole_mass_mₑ": 5.7, "hole_masses_by_direction_mₑ": {"along b": 4.0, "along c": 4.8, "along a": 16}, "hole_density_of_states_mass_mₑ": 4.9, "effective_density_of_valence_states_at_300_K_per_cm3": 2.7e+20, "distance_to_the_next_valence_band_of_its_spin_eV": 0.0}, "structure": {"cell": {"a": 7.84, "b": 6.645, "c": 7.277}, "sites": [["Cu", "4a", 0, 0, 0], ["In", "4c", 0.1774, 0.25, 0.2874], ["P", "4c", 0.3951, 0.25, 0.8583], ["O", "4c", 0.0681, 0.25, 0.5489], ["O", "4c", 0.2457, 0.25, 0.9925], ["O", "4c", 0.4319, 0.25, 0.3762], ["O", "8d", 0.1215, 0.563, 0.2308]], "relaxed_in": "r²SCAN", "starting_structure": "a measured one from the Crystallography Open Database"}, "ground_state": {"method": "r²SCAN", "program": "dft", "energy_above_hull_meV_per_atom": 15, "magnetic_order": "antiferromagnetic"}, "notes_on_the_results": {"notes": ["Two bands of one spin meet at the conduction bottom.", "The gap of these bands, 1.68 eV, is well under HSE06's, 4.11, but HSE06 can overstate the gaps of such compounds, so either may be the nearer.", "The magnetic cell is twice as large as the crystal's primitive cell. That folds the bands, so the next band can be the same one, brought from another wavevector.", "The remaining notes are on the crystal's structure and ground state.", "Without a U, the gap in r²SCAN of a compound with moments on an open d shell can be several times too narrow."]}, "run_times": {"this_property": ["r²SCAN single point with band energies, 7 runs (64 atoms, 54 k-points, spin-polarised): from 65 s (bands at 25 k-points) to 4.9 min (bands at 181 k-points) on 16 vCPUs (AMD EPYC), summing to 22 min.", "BoltzTraP2, band interpolation and Boltzmann transport (64 atoms, 24 bands, 223 irreducible k-points): 8 s on 4 vCPUs (Intel Xeon).", "Together these used 5.9 vCPU-hours."]}}